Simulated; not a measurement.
{"formula": "SrCaPd2Zn2", "space_group": "P-3m1", "property": "Bader charges", "method": {"name": "r²SCAN, with Bader's analysis of the density", "program": "our DFT code", "known_error": "In our tests on over 100 crystals, our DFT code's and VASP's mean charges of an element differed by 0.01 e in the median, and by about 0.3 e at most, in perchlorates, where our DFT code's match a calculation with all the electrons."}, "notes": ["A Bader charge is not an oxidation state: in a salt it's usually smaller, and in an alloy it also counts how the atoms share the space.", "Our own script averages the atoms' charges, and gives any maximum of the density on a bond between two like atoms of a non-metal or metalloid to those atoms.", "Electrons between the atoms, as in an electride, count as an atom's unless the density has a maximum there."], "values": {"mean_charges_e": {"Sr": 1.39, "Ca": 1.39, "Pd": -1.21, "Zn": -0.18}, "mean_basin_volumes_Å3": {"Sr": 20.2, "Ca": 13.8, "Pd": 29.4, "Zn": 20.7}}, "structure": {"cell": {"a": 4.382, "c": 8.071}, "sites": [["Sr", "1a", 0, 0, 0], ["Ca", "1b", 0, 0, 0.5], ["Pd", "2d", "1/3", "2/3", 0.2743], ["Zn", "2d", "1/3", "2/3", 0.7254]], "relaxed_in": "r²SCAN", "starting_structure": "a calculated one from the Alexandria database"}, "ground_state": {"method": "r²SCAN", "program": "our DFT code", "energy_above_hull_meV_per_atom": 22, "magnetic_order": "none"}, "run_times": {"this_property": ["Our DFT code, r²SCAN single point with Bader charges (6 atoms, 726 k-points): 18 s on 4 vCPUs (AMD EPYC)."]}}